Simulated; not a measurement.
{"formula": "KBaYBr6", "space_group": "P-31c", "property": "spin–orbit splittings at the band edges", "method": {"name": "r²SCAN with spin–orbit coupling", "program": "dft", "known_error": "In our tests on 11 semiconductors with no atom heavier than tellurium, r²SCAN's split-off energies were typically 5% under the measured ones (in Carrier and Wei, arXiv:cond-mat/0403409), while its gaps are usually too narrow, and its spin splittings have had only one test against measurement (Sakano et al., arXiv:1205.3005)."}, "notes": ["The bands, and so the gap, were made self-consistent with spin–orbit coupling, with no atom moved.", "The crystal has an inversion, which with time reversal keeps every level twofold, so no band's spins are split.", "The remaining notes are on the crystal's structure and ground state.", "The gap of a halide in r²SCAN+rVV10 is typically 25 to 35% too narrow, by our tests."], "structure": {"cell": {"a": 7.874, "c": 12.846}, "sites": [["K", "2b", 0, 0, 0], ["Ba", "2c", "1/3", "2/3", 0.25], ["Y", "2d", "2/3", "1/3", 0.25], ["Br", "12i", 0.0401, 0.3779, 0.6252]], "relaxed_in": "r²SCAN+rVV10", "starting_structure": "a calculated one from the Alexandria database"}, "values": {"r²SCAN_gap_without_the_coupling_eV": 4.76, "r²SCAN_gap_with_the_coupling_eV": 4.69, "valence_top_at": "Γ", "conduction_bottom_at": "M", "valence_spin_splitting_meV": 0, "valence_spin_splitting_coefficient_α_eV_Å": 0, "conduction_spin_splitting_meV": 0, "conduction_spin_splitting_coefficient_α_eV_Å": 0}, "ground_state": {"method": "r²SCAN+rVV10", "program": "dft", "energy_above_hull_meV_per_atom": 62, "magnetic_order": "none"}, "notes_on_the_results": {"notes": ["Without the coupling, the valence edge at Γ has three levels within 96 meV. With it, the second pair of levels there lies 127 meV lower than the first, and the third 153 meV lower. The closest fit to one threefold level has a split-off energy of 53 meV. That doesn't count as a value, since the fit misses one of the levels by 24 meV.", "Without the coupling, the conduction edge isn't a threefold level that lies clear of the other bands, so it gets no split-off energy."]}, "run_times": {"this_property": ["r²SCAN single point, 2 runs (18 atoms): 18 s (18 k-points) and 21 s (75 k-points) on 4 vCPUs (Intel Xeon).", "r²SCAN single point with band energies, 2 runs (18 atoms, 18 k-points): 10 s (bands at 33 k-points) and 10 s (bands at 21 k-points) on 16 vCPUs (Intel Xeon).", "r²SCAN single point with band energies (18 atoms, 18 k-points, bands at 15 k-points): 21 s on 4 vCPUs (Intel Xeon).", "r²SCAN+SOC single point with band energies (18 atoms, 18 k-points, with a search for the band edges over many further k-points): 15 s on 16 vCPUs (Intel Xeon).", "Together these used 13 vCPU-minutes."]}}